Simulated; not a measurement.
{"formula": "TmOsB2", "space_group": "Pnma", "property": "Mössbauer parameters", "of": {"nucleus": "189Os"}, "method": {"name": "r²SCAN", "program": "our DFT code", "known_error": "These runs use's own PAW data, which differ from the ground state's."}, "notes": ["The parameters are for atoms at rest. Velocities are for the γ ray of 36.2 keV. The coupling is eQVzz, for the ground level's tabulated quadrupole moment Q of +860 mb (Stone, IAEA, INDC(NDS)-0833, 2021).", "The isomer shift is against a source of ¹⁸⁹Ir, from the density at the nucleus by a straight line that is fitted to the measured shifts of 5 sites. So few sites, none of them in an alloy, make the known error itself unsure, and three of them are complex ions, which we calculated in salts of our own choice. We haven't compared this nucleus's calculated couplings with measured ones. Any hyperfine field from the 4f moments of Tm is left out.", "Spin–orbit coupling is left out, which can move the gradients at and beside Os. In our tests it moved some heavy elements' by next to nothing, and Bi's in Bi₂Se₃ by over half.", "The remaining notes are on the crystal's structure and ground state.", "Tm is calculated as trivalent, with its 4f electrons held in the core, so their moment and levels are left out. Its PAW file is pslibrary's, regenerated with an added f projector that was set by agreement with VASP.", "The ground state's values with spin–orbit coupling are our DFT code's without it, plus the changes that VASP finds in r²SCAN, since our DFT code can't add it with our PAW files that hold 4f electrons in the core."], "values": {"sites": {"Os": {"isomer_shift_mm_per_s": -0.07, "quadrupole_coupling_mm_per_s": 12.07, "Vzz_1e21_V_per_m2": 16.9, "asymmetry": 0.69, "Vzz_axis": "at 50° to its shortest bond (to B)"}}}, "structure": {"cell": {"a": 5.812, "b": 5.257, "c": 6.313}, "sites": [["Tm", "4c", 0.0096, 0.25, 0.1664], ["Os", "4c", 0.1772, 0.25, 0.6809], ["B", "8d", 0.1393, 0.5817, 0.4618]], "relaxed_in": "r²SCAN", "starting_structure": "a calculated one from the Materials Project"}, "ground_state": {"method": "r²SCAN", "program": "our DFT code", "energy_above_hull_meV_per_atom": 0, "magnetic_order_without_4f_moments": "none"}, "notes_on_the_results": {"notes": ["By Löwdin's projections in our DFT code, Os's d orbitals hold 6.80 electrons, and dxy + dx²−y² − (dxz + dyz)/2 − dz² is −0.20, with z along the axis of Vzz. These counts move charge from anions to cations, so they compare only between sites with like neighbours, and to about 0.03 electron. A positive imbalance makes Vzz more positive, but uneven p orbitals, which aren't counted, often outweigh it."]}, "run_times": {"this_property": ["Our DFT code, r²SCAN single point with electric field gradients (16 atoms, 1,008 k-points): 86 s on 4 vCPUs (Intel Xeon).", "Our DFT code, r²SCAN single point with electric field gradients on a coarser k-mesh as a check (16 atoms, 490 k-points): 43 s on 4 vCPUs (Intel Xeon).", "Our DFT code, r²SCAN single point (16 atoms, 490 k-points): 12 s on 16 vCPUs (AMD EPYC).", "Together these used 12 vCPU-minutes."]}}